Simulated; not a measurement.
{"formula": "AgPbFeF6", "space_group": "P4_2nm", "property": "effective masses", "method": {"name": "r²SCAN+U without spin–orbit coupling or phonons, as the bare bands' conductivity masses, averaged over each edge's carriers at 300 K", "program": "The DFT code and BoltzTraP2 26.3.1"}, "notes": ["A carrier's mass is the harmonic mean over directions.", "The distance to the next band is the least at one k-point, among the states within 0.1 eV of the edge.", "Spin–orbit coupling on its heavy atoms can change the masses markedly.", "Spin–orbit coupling splits a degenerate valence top, and can make the holes' density-of-states mass lighter.", "The moments are held in their order, which a real crystal may have lost at 300 K. Another order, even of nearly the same energy, can halve or double a heavy mass.", "Values are capped at 50 mₑ. A heavier mass is only rough, and the interpolation's noise can make it far too light.", "These masses can depend strongly on the U, and with the same U two codes differed by a quarter in one of our tests. Real carriers in such a crystal may hop as small polarons, which are left out.", "The remaining notes are on the crystal's structure and ground state.", "In our tests on five chlorides and bromides, the gap in r²SCAN with a U was up to 1.5 eV too narrow. We have tested no fluoride, whose gap may be several eV too narrow.", "r²SCAN+U can choose the wrong magnetic order, or give one to a crystal that really has none."], "caution": "Some of these results are doubtful; see the notes after them.", "structure": {"cell": {"a": 5.239, "c": 10.546}, "sites": [["Ag", "2a", 0, 0, 0], ["Pb", "2a", 0, 0, 0.3249], ["Fe", "2a", 0, 0, 0.6629], ["F", "4c", 0.1797, 0.1797, 0.5287], ["F", "4c", 0.1769, 0.1769, 0.8003], ["F", "4c", 0.2371, 0.2371, 0.1659]], "relaxed_in": "r²SCAN+U (U = 2.5 eV on Fe)", "starting_structure": "a calculated one from the Alexandria database"}, "values": {"electron_mass_mₑ": "over 50", "electron_masses_by_direction_mₑ": {"in the ab plane": "over 50", "along c": "over 50"}, "electron_density_of_states_mass_mₑ": 30, "effective_density_of_conduction_states_at_300_K_per_cm3": 4e+21, "distance_to_the_next_conduction_band_of_its_spin_eV": 0.0, "hole_mass_mₑ": 8.5, "hole_masses_by_direction_mₑ": {"in the ab plane": 5.7, "along c": "over 50"}, "hole_density_of_states_mass_mₑ": 16, "effective_density_of_valence_states_at_300_K_per_cm3": 1.6e+21, "distance_to_the_next_valence_band_of_its_spin_eV": 0.0}, "ground_state": {"method": "r²SCAN+U", "program": "dft", "energy_above_hull_meV_per_atom": 42, "magnetic_order": "antiferromagnetic"}, "notes_on_the_results": {"notes": ["Electrons: 140 mₑ in the ab plane and 61 along c, with a harmonic mean of 99. Their density-of-states mass, with all bands and valleys, is 29.6 mₑ. At the edge's own wavevector, the next band of its spin lies 0.05 eV higher. Among the states within 0.1 eV of the edge, that vertical distance falls to zero.", "Holes: 5.70 mₑ in the ab plane and 530 along c, with a harmonic mean of 8.51. Their density-of-states mass, with all bands and valleys, is 16.1 mₑ. Two bands of one spin meet at the edge, to within 5 meV.", "The magnetic cell is twice as large as the crystal's primitive cell. That folds the bands, so the next band can be the same one, brought from another wavevector.", "A check of the slopes at some points suggests that the interpolation makes the electrons about 7% too light."], "on_the_method": {"known_error": "We have no test on magnets or on bands as narrow as its electrons' and holes', whose masses depend strongly on the functional and the U, and whose real carriers often hop as small polarons."}}, "run_times": {"this_property": ["r²SCAN+U single point with band energies, 8 runs (36 atoms, 64 k-points, spin-polarised): from 23 s (bands at 2 k-points) to 6.0 min (bands at 160 k-points) on 16 vCPUs (Intel Xeon), summing to 27 min.", "BoltzTraP2, band interpolation and Boltzmann transport (36 atoms, 28 bands, 93 irreducible k-points): 5 s on 4 vCPUs (AMD EPYC).", "Together these used 7.1 vCPU-hours."]}}